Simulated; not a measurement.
{"formula": "KHgBrF2", "space_group": "P2_1/m", "property": "refractive index and optical absorption", "method": {"name": "r²SCAN+rVV10 by independent particles, moved to HSE06's gap, without excitons, local fields, phonons or spin–orbit coupling", "program": "dft", "known_error": "In our tests on 54 crystals with direct gaps over 1.2 eV, it missed the refractive index measured below the gap by 3% on average, while Abbe numbers were about a quarter too high, and absorption near the edge was often only half the measured."}, "notes": ["If p, d or f levels of Hg form a band edge, spin–orbit coupling mixes them, which can brighten a weak or forbidden transition, though not one that parity forbids, and can shrink the spread between polarisations.", "The onsets share the error of HSE06's gap. In our tests on 150 semiconductors to which it gave 1 to 4 eV, HSE06 missed the measured gap by 0.3 eV on average, and was up to about 1 eV too narrow in ionic ones.", "The remaining notes are on the crystal's structure and ground state.", "The gap of a halide in r²SCAN+rVV10 is typically 25 to 35% too narrow, by our tests."], "caution": "Some of these results are doubtful; see the notes after them.", "values": {"refractive_index_at_long_wavelengths": 1.72, "electronic_permittivity": 2.97, "refractive_index_at_589_nm": 1.76, "refractive_index_at_589_nm_by_polarisation": {"along b": 1.68, "at 34° from c": 1.7, "at 24° from a": 1.9}, "birefringence_at_long_wavelengths": 0.198, "birefringence_at_589_nm": 0.224, "abbe_number": 25, "onset_of_direct_absorption_at_1_per_μm_eV": 3.95, "onset_above_band_gap_eV": 0.26, "onset_of_direct_absorption_at_10_per_μm_eV": 4.62, "direct_absorption_at_589_nm_per_μm": 0, "efficiency_of_an_ideal_solar_cell_0.5_μm_thick_by_direct_absorption_percent": 0.1}, "structure": {"cell": {"a": 6.326, "b": 4.493, "c": 8.05, "beta": 100.14}, "sites": [["K", "2e", 0.1984, 0.25, 0.4096], ["Hg", "2e", 0.189, 0.25, 0.9096], ["Br", "2e", 0.5356, 0.25, 0.7984], ["F", "2e", 0.9791, 0.25, 0.647], ["F", "2e", 0.986, 0.25, 0.0993]], "relaxed_in": "r²SCAN+rVV10", "starting_structure": "a calculated one from the Alexandria database"}, "ground_state": {"method": "r²SCAN+rVV10", "program": "dft", "energy_above_hull_meV_per_atom": 32, "magnetic_order": "none"}, "notes_on_the_results": {"notes": ["Every transition is moved up by 0.97 eV, which makes the least direct gap 3.73 eV, as in HSE06. The band gap in HSE06 is 3.70 eV, and without phonons nothing is absorbed between the two.", "The transition across r²SCAN+rVV10's least direct gap, at Γ, is forbidden or nearly so: its Kane energy 2|p|²/m is under 0.01 eV. The first transition at that point whose mean Kane energy is 1 eV or more lies 0.55 eV higher.", "Some polarisation reaches 1 per μm at 3.94 eV, and at 4.26 eV all of them do, a spread of 0.32 eV. The first polarisation lies at 29° from a and the last at 31° from c, 82° apart.", "Up to 11 eV, the mean ε₂, smoothed by 0.1 eV, has peaks of 1.9 at 5.9 eV, 2.0 at 6.5 eV, 3.0 at 8.0 eV and 3.1 at 10.0 eV.", "Spin–orbit coupling, which is left out, narrows the least direct gap by 0.06 eV, and may move the onsets by as much."]}, "run_times": {"this_property": ["HSE06 single point with band energies (10 atoms, 50 k-points, bands at 7 k-points): 21 s on 16 vCPUs (Intel Xeon).", "r²SCAN+rVV10 single point with independent-particle optics (10 atoms, 80 k-points, 93 bands, k·p interpolation between the k-points): 60 s on 4 vCPUs (Intel Xeon).", "r²SCAN+rVV10 single point with independent-particle optics (10 atoms, 80 k-points, 1 k-point for the optics, 20 empty bands): 31 s on 4 vCPUs (Intel Xeon).", "Together these used 12 vCPU-minutes."]}}